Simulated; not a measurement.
{"formula": "Mg3CdTe4", "space_group": "P-43m", "property": "a dopant's or impurity's charge states, levels and formation energy", "of": {"defect": "N on Te's site"}, "series": ["Guests on Te's site in Mg3CdTe4 (P-43m)", "N on Te's site in different crystals"], "results": {"r²SCAN+rVV10": {"method": {"name": "r²SCAN+rVV10 supercell at one k-point, searched from several starting structures in PBEsol, corrected for its size, and set against HSE06's band edges, with the energies of the states that are stable or nearly so from a larger supercell of 96 atoms", "program": "VASP 6.6.1 for the supercells and the alignment of the band edges, and our DFT code for the host's permittivities, gap in HSE06 and competing phases, with our own scripts for the search, the relaxations and the size correction", "known_error": "As it's run here, 23 levels of single acceptors were 0.20 eV from measured ones on average, or 48% of their mean depth, and mostly too deep. It gave no value for 1 more, which may be the harder ones. The tests of the method as it's run here weren't blind: the calculation, and our rules for which values count, were refined after results on those cases had been seen, though nothing was fitted to them. With earlier builds and no larger supercell, a blind test missed our pass mark on 15 acceptors, whose depths were 0.20 eV from measured ones on average (75% of the mean depth), and mostly too large. Localised holes have come out as much as 0.8 eV too deep, which for Zn in Ga₂O₃ was 108% of the measured depth. Formation energies were checked only for 8 interstitial 3d metals in Si, and were 0.43 eV (16%) from measured ones on average, and mostly too low.", "formation_energies": "They are VASP's, all raised by 0.13 eV, which is our DFT code's difference from it on single points at a charge of −1, each with its own elements. That is because VASP's PAW files here are lighter."}, "values": {"host_band_gap_in_HSE06_eV": 2.75, "stable_charges": [0, -1], "further_charges_may_be_stable": true, "transition_levels": [{"charges": "0/-1", "rests_on": "the carrier's orbital in the distorted cell without it, which avoids self-interaction", "above_valence_band_eV": 0.38, "below_conduction_band_eV": 2.37, "kind": "hole localised at the defect"}], "formation_energy_with_fermi_level_at_valence_band_top_eV": {"+1": 2.98, "0": 2.96, "-1": 3.34, "-2": 7.0}, "formation_energy_with_fermi_level_in_mid_gap_eV": 1.96, "growth_for_these_energies": {"favours_the_defect": "most", "chemical_potentials_from_elements_at_0_K_eV": {"N": -1.03, "Te": -1.03}, "in_equilibrium_with": ["elemental Cd", "N₂ gas at 1000 K and 1 bar", "solid CdTe from the Materials Project"]}, "unpaired_electrons": {"0": 1, "-1": 0}, "capture_of_a_carrier": {"charge_before": 0, "captures": "electron", "zero_phonon_line_eV": 2.37, "relaxation_energy_eV": 0.44, "huang_rhys_factor": 21.9, "classical_barrier_to_nonradiative_capture_eV": 2.11, "emission_peak_if_radiative_eV": 1.93, "emission_width_at_300_K_eV": 0.36}}, "bader_charges": {"method": "Bader's partition of r²SCAN+rVV10's density in our DFT code, on VASP's structures and spins, in units of e. They are usually much smaller than formal charges.", "by_the_cell's_charge": {"−1": {"guest": -2.12, "atom_that_it_replaces": -1.36, "nearest_neighbours": [{"element": "Mg", "count": 3, "mean_charge": 1.63, "in_the_perfect_crystal": 1.6}, {"element": "Cd", "count": 1, "mean_charge": 0.73, "in_the_perfect_crystal": 0.62}]}}}, "second_code": {"method": "Our DFT code repeated the stable states in r²SCAN+rVV10 as single points on VASP's structures and spins, with its own PAW files and its own energies of the elements. It then searched each for a lower electronic state, with the spin free and the atoms held. The structures, the band edges, any change in a larger supercell and any hydrogen-like estimate are taken from the first calculation, so those aren't checked. For a localised carrier only the closed shell at its structure was repeated, since its energy is taken from that.", "levels_above_valence_band": {"(0/−1)": {"VASP_eV": 0.38, "dft_eV": 0.37, "difference_as_percent_of_the_gap": -0.2}}, "formation_energy_from_the_elements_in_mid_gap": {"VASP_eV": 1.84, "dft_eV": 1.96, "difference_as_percent": 6.9}, "search_by_charge": {"−1": "It found no state more than 0.05 eV lower."}}}, "HSE06": {"method": {"name": "HSE06 supercell at one k-point, with the atoms relaxed from where r²SCAN+rVV10 left them after a search in PBEsol, and corrected for its size, with r²SCAN+rVV10's changes of energy in a larger supercell of 96 atoms", "program": "Our DFT code, after the semilocal runs in VASP 6.6.1, with our own scripts for the search, the relaxations and the size correction", "known_error": "As it's run here, 22 levels of single acceptors were 0.12 eV from measured ones on average, or 29% of their mean depth. It gave no value for 2 more, which may be the harder ones. The tests of the method as it's run here weren't blind: the calculation, and our rules for which values count, were refined after results on those cases had been seen, though nothing was fitted to them. It usually binds a localised hole less deeply than the study in r²SCAN does."}, "values": {"host_band_gap_eV": 2.75, "stable_charges": [1, 0, -1], "further_charges_may_be_stable": true, "transition_levels": [{"charges": "+1/0", "above_valence_band_eV": 0.24, "below_conduction_band_eV": 2.52}, {"charges": "0/-1", "above_valence_band_eV": 0.36, "below_conduction_band_eV": 2.39}], "capture_of_a_carrier": {"charge_before": 0, "captures": "electron", "zero_phonon_line_eV": 2.39, "relaxation_energy_eV": 1.71, "classical_barrier_to_nonradiative_capture_eV": 0.07, "emission_peak_if_radiative_eV": null, "emission_width_at_300_K_eV": null}}}, "DD-RSH-CAM": {"method": {"name": "DD-RSH-CAM supercell at one k-point, with the atoms relaxed from where r²SCAN+rVV10 left them after a search in PBEsol, and corrected for its size, with r²SCAN+rVV10's changes of energy in a larger supercell of 96 atoms", "program": "Our DFT code, after the semilocal runs in VASP 6.6.1, with our own scripts for the search, the relaxations and the size correction", "known_error": "As it's run here, 20 levels of single acceptors were 0.53 eV from measured ones on average, or 122% of their mean depth, and mostly too deep. We count that as a miss. It gave no value for 4 more, which may be the harder ones. The tests of the method as it's run here weren't blind: the calculation, and our rules for which values count, were refined after results on those cases had been seen, though nothing was fitted to them. Localised holes have come out over 1 eV too deep, which for Li in MgO is over 150% of the measured depth."}, "values": {"host_band_gap_eV": 3.35, "stable_charges": [3, 1, 0, -1], "further_charges_may_be_stable": true, "transition_levels": [{"charges": "+3/+1", "above_valence_band_eV": 0.23, "below_conduction_band_eV": 3.13}, {"charges": "+1/0", "above_valence_band_eV": 0.31, "below_conduction_band_eV": 3.05}, {"charges": "0/-1", "above_valence_band_eV": 0.9, "below_conduction_band_eV": 2.46}], "capture_of_a_carrier": {"charge_before": 0, "captures": "electron", "zero_phonon_line_eV": 2.46, "relaxation_energy_eV": 1.82, "classical_barrier_to_nonradiative_capture_eV": 0.06, "emission_peak_if_radiative_eV": null, "emission_width_at_300_K_eV": null}}}}, "formation_energy_from_the_elements_in_mid_gap": {"about": "The guest comes from its element at 0 K, and any atom that it replaces returns to its own, so no compound limits their chemical potentials. The Fermi level is in the middle of HSE06's gap, and each method has its own lowest charge there. The elements have r²SCAN's structures and magnetic orders in each method, but for weak moments and moves worth under 0.05 eV, and any change that r²SCAN found in a larger supercell is added in each. Unless it's noted otherwise, the r²SCAN and rev-vdW-DF2 values are VASP's, shifted by our DFT code's difference from it on single points in r²SCAN. The HSE06 value comes from the same code and supercells as its levels, with no dispersion forces. The rev-vdW-DF2 value comes from single points in VASP on r²SCAN's structures and spins, at each charge within 0.5 eV of the lowest in r²SCAN. HSE06's and rev-vdW-DF2's formation energies haven't been checked against measurements.", "r²SCAN+rVV10": {"program": "VASP, shifted towards our DFT code", "charge": -1, "energy_eV": 1.96}, "HSE06": {"program": "our DFT code", "charge": -1, "energy_eV": 2.33, "by_charge_with_fermi_level_at_valence_band_top_eV": {"+1": 3.11, "0": 3.35, "−1": 3.71}}, "rev-vdW-DF2": {"program": "VASP, shifted towards our DFT code", "charge": -1, "energy_eV": 1.49}, "agreement": {"on_the_sign": "they agree", "spread_eV": 0.84, "spread_as_percent_of_the_mean_size": 44}}, "explaining_quantities": {"about": "These are for the first supercell, and the charges that came out stable, except those whose energy is only an estimate. Each functional relaxes from the last one's structure, and stops once it's predicted to gain under 8 meV more (16 in r²SCAN, after its first step), so distances may be a few hundredths of an Å off its own minimum, or still the last one's. One k-point can split bonds that should be equal, by as much as 6% for a soft centre in a narrow gap, and so a splitting of that size doesn't show a real distortion. A guest's move off its site may be false too. Orbitals are Kohn–Sham ones at the supercell's one k-point, which misses the band edges, and count from that functional's own valence-band top with no correction for the cell's charge, so they aren't transition levels. The nearest atoms needn't all be bonded.", "host_band_edges_on_r²SCAN+rVV10's_structure_with_the_mean_potentials_aligned": {"r²SCAN+rVV10": {"valence_band_top_eV": 0.0, "conduction_band_bottom_eV": 2.4}, "HSE06": {"valence_band_top_eV": -0.29, "conduction_band_bottom_eV": 2.46}}, "host_static_permittivity_in_r²SCAN_principal_values": [7.9, 7.9, 7.9], "r²SCAN+rVV10": {"moments_and_shares": "within VASP's atomic spheres", "nearest_atoms_of_the_replaced_atom_Å": {"Mg": [2.78, 2.78, 2.79], "Cd": [2.83]}, "by_charge": {"0": {"nearest_atoms_Å": {"Mg": [2.0, 2.03, 2.04], "Cd": [2.23]}, "guest_off_its_site_Å": 0.1, "largest_move_of_a_host_atom_Å": 0.83, "percent_of_the_trapped_carrier_on_the_guest": 0}, "-1": {"no_atom_moved_in_this_functional": true, "nearest_atoms_Å": {"Mg": [2.04, 2.04, 2.04], "Cd": [2.22]}, "guest_off_its_site_Å": 0.09, "largest_move_of_a_host_atom_Å": 0.73, "the_cell's_moment_μB": 0, "highest_filled_orbital": {"eV": -0.08, "percent_on_the_guest": 1}, "lowest_empty_orbital": {"eV": 2.96, "percent_on_the_guest": 10}}}}, "HSE06": {"moments_and_shares": "Hirshfeld's and Voronoi's, in our DFT code", "nearest_atoms_of_the_replaced_atom_Å": {"Mg": [2.78, 2.78, 2.79], "Cd": [2.83]}, "by_charge": {"+1": {"no_atom_moved_in_this_functional": true, "nearest_atoms_Å": {"Mg": [2.09, 2.09, 2.09], "Te": [2.18]}, "guest_off_its_site_Å": 1.28, "largest_move_of_a_host_atom_Å": 1.2, "the_cell's_moment_μB": 0, "highest_filled_orbital": {"eV": -0.05, "percent_on_the_guest": 5}, "lowest_empty_orbital": {"eV": 2.59, "percent_on_the_guest": 17}}, "0": {"nearest_atoms_Å": {"Mg": [2.05, 2.05, 2.05], "Te": [3.95]}, "guest_off_its_site_Å": 0.66, "largest_move_of_a_host_atom_Å": 0.69, "the_cell's_moment_μB": 1, "moment_on_the_guest_μB": 0.83, "highest_filled_orbital": {"eV": -0.16, "percent_on_the_guest": 0}, "lowest_empty_orbital": {"eV": 1.98, "percent_on_the_guest": 66}}, "-1": {"nearest_atoms_Å": {"Mg": [2.04, 2.04, 2.04], "Cd": [2.22]}, "guest_off_its_site_Å": 0.08, "largest_move_of_a_host_atom_Å": 0.73, "the_cell's_moment_μB": 0, "highest_filled_orbital": {"eV": -0.1, "percent_on_the_guest": 0}, "lowest_empty_orbital": {"eV": 3.38, "percent_on_the_guest": 7}}}}, "DD-RSH-CAM": {"moments_and_shares": "Hirshfeld's and Voronoi's, in our DFT code", "nearest_atoms_of_the_replaced_atom_Å": {"Mg": [2.78, 2.78, 2.78], "Cd": [2.84]}, "by_charge": {"+3": {"nearest_atoms_Å": {"Te": [2.06], "Mg": [2.08, 2.11, 2.13]}, "guest_off_its_site_Å": 0.97, "largest_move_of_a_host_atom_Å": 1.9, "the_cell's_moment_μB": 0, "highest_filled_orbital": {"eV": -0.01, "percent_on_the_guest": 4}, "lowest_empty_orbital": {"eV": 2.57, "percent_on_the_guest": 4}}, "+1": {"nearest_atoms_Å": {"Mg": [2.08, 2.08, 2.08], "Te": [2.16]}, "guest_off_its_site_Å": 1.27, "largest_move_of_a_host_atom_Å": 1.23, "the_cell's_moment_μB": 0, "highest_filled_orbital": {"eV": -0.02, "percent_on_the_guest": 5}, "lowest_empty_orbital": {"eV": 3.17, "percent_on_the_guest": 15}}, "0": {"nearest_atoms_Å": {"Mg": [2.04, 2.05, 2.05], "Te": [3.94]}, "guest_off_its_site_Å": 0.65, "largest_move_of_a_host_atom_Å": 0.7, "the_cell's_moment_μB": 1, "moment_on_the_guest_μB": 0.86, "highest_filled_orbital": {"eV": -0.16, "percent_on_the_guest": 0}, "lowest_empty_orbital": {"eV": 2.93, "percent_on_the_guest": 55}}, "-1": {"nearest_atoms_Å": {"Mg": [2.03, 2.03, 2.03], "Cd": [2.22]}, "guest_off_its_site_Å": 0.08, "largest_move_of_a_host_atom_Å": 0.73, "the_cell's_moment_μB": 0, "highest_filled_orbital": {"eV": -0.1, "percent_on_the_guest": 0}, "lowest_empty_orbital": {"eV": 3.96, "percent_on_the_guest": 8}}}}}, "structure": {"host": {"relaxed_in": "r²SCAN+rVV10", "relaxed_by": "our DFT code", "cell": {"a": 6.458}, "sites": [["Mg", "3c", 0, 0.5, 0.5], ["Cd", "1a", 0, 0, 0], ["Te", "4e", 0.2529, 0.2529, 0.2529]], "starting_structure": "an ordered model of a disordered alloy, made by putting other elements into a structure from the Materials Project or the Crystallography Open Database and relaxing it with the learned potential PET-OMat"}, "defect_in_r²SCAN+rVV10": {"supercell_vectors_Å": [[6.458, -6.458, 6.458], [6.458, -6.458, -6.458], [6.458, 12.917, 0.0]], "the_16_nearest_atoms_from_the_guest_by_charge_Å": {"0": [["Mg", 1.13, -1.18, 1.15], ["Mg", 1.13, 1.13, -1.25], ["Mg", -1.3, 1.12, 1.1], ["Cd", -1.25, -1.32, -1.28], ["Te", -0.06, 2.96, 3.05], ["Te", 3.05, 2.98, -0.08], ["Te", 3.07, -0.13, 3.02], ["Te", 3.01, -0.1, -3.16], ["Te", 0.01, 2.97, -3.21], ["Te", -3.18, 3.01, -0.03], ["Te", -3.17, -0.05, 3.02], ["Te", 0.1, -3.26, 2.93], ["Te", 2.98, -3.3, 0.05], ["Te", -3.16, -0.12, -3.23], ["Te", -3.18, -3.24, -0.1], ["Te", -0.06, -3.26, -3.18]], "-1": [["Mg", 1.13, -1.27, 1.12], ["Mg", 1.13, 1.12, -1.27], ["Mg", -1.27, 1.13, 1.12], ["Cd", -1.28, -1.28, -1.28], ["Te", -0.1, 3.01, 3.02], ["Te", 3.02, 3.02, -0.08], ["Te", 3.02, -0.11, 3.03], ["Te", -0.02, 3.0, -3.19], ["Te", 0.0, -3.19, 3.0], ["Te", 3.01, -0.03, -3.2], ["Te", -3.2, 0.01, 3.01], ["Te", 3.01, -3.24, 0.0], ["Te", -3.22, 3.04, 0.0], ["Te", -0.08, -3.2, -3.19], ["Te", -3.2, -0.08, -3.19], ["Te", -3.21, -3.2, -0.09]]}}}, "notes": {"on all the methods": ["Charges from +3 to −3 were calculated, in a supercell of 48 atoms whose images lie 11.2 Å apart. There, at one mean-value k-point, away from Γ, VASP relaxed 104 defect structures with PBEsol, and then, with r²SCAN+rVV10, the best at each charge that the defect held. A relaxation stops, often at its first step in the second functional, once it is predicted to gain under 4 meV more in the first or 8 meV in the second (16 after its first step), and that gain is counted. One that runs out of steps may have up to 50 meV left. The size correction (after Kumagai and Oba) uses a static permittivity of 7.9. Of the structures in PBEsol, 52 began from random distortions, at charges of +3, +2, +1, 0 and −1, and 32 of these came to no usable end. Where PBEsol left other forms near the best there, the lowest few were relaxed in r²SCAN+rVV10 too. Last, eight in PBEsol began from the best structure of a nearby charge. That stage, with its finds carried to nearby charges, lowered the first supercell's own state by 0.20 eV at 0. Its best at −3 was so far from stable in PBEsol that it was taken no further.", "Only the nearest neighbours are listed, so longer bonds may be left out.", "Every value leaves out spin–orbit coupling, which in r²SCAN+rVV10 narrows the host's gap by 0.26 eV (11%).", "The host was relaxed with its symmetry kept. On a coarser k-mesh that both codes took, VASP's gap with the supercell's PAW files differs from our DFT code's in HSE06 by −0.081 eV (−3.0%), and in DD-RSH-CAM by −0.085 eV (−2.5%). The conduction-band bottom is set by our DFT code's gap, so depths below it from VASP's cells would change by as much against VASP's own.", "DD-RSH-CAM's share of exact exchange comes from the electronic permittivity in r²SCAN, and wasn't made self-consistent. Fitted to the screening in the random-phase approximation on r²SCAN's bands, its inverse range is 1.11 Å⁻¹.", "The search can still miss a lower structure. In 91 settled defects of a random sample, twelve further random starting structures at each charge that they held lowered the least energy at some Fermi level by over 0.1 eV in 11, in r²SCAN's first supercell. The median of those falls was 0.4 eV (17% of the gap), and the largest 1.9 eV. Counting unstable charges too, 27 of 424 states fell by over 0.1 eV. This record's values include no such further random structures.", "At a charge of 0, the stage with random starts replaced the search's earlier state, for a gain of under 0.5 eV. That earlier state didn't go on to any larger supercell or hybrid, where it could be the lower. ", "To scale any error here, 0.1 eV is 3.6% of this crystal's gap in HSE06. The tests and other runs of ours that the methods' notes cite mostly used earlier builds of the programs."], "on r²SCAN+rVV10": ["Aligned by the mean electrostatic potential, HSE06's valence-band top lies 0.29 eV below r²SCAN+rVV10's, and its conduction-band bottom 0.06 eV above r²SCAN+rVV10's, whose gap is 2.40 eV with the supercell's settings. Unless it is said below, a deep level stays put while those edges move, so its depth changes by that edge's shift.", "With r²SCAN+rVV10, VASP also relaxed the states that are stable or nearly so in a larger supercell, of 96 atoms whose images lie 15.8 Å apart, and corrected them likewise. That changed their energies by +0.33 eV at +3, +0.02 eV at +1, +0.01 eV at 0, −0.06 eV at 0 with the hole trapped and −0.06 eV at −1. One more state was run in that cell, but at a charge of +2, a carrier that was held in the first cell didn't stay localised there by our test, which can be too strict, so its energy is less sure. The results include those changes, while the structures and the relaxation that follows a capture are the first cell's. Any other charge takes the change of the nearest one that was repeated without a trapped carrier. Counting from the valence-band top, the first cell alone gave (+3/+1) at 0.05 eV; (+1/0) unsettled at 0.06 eV; (0/−1) at 0.37 eV.", "At the level (0/−1) the hole is localised on a single Te (one with 1 Cd and 3 Mg neighbours). Its energy is taken from the orbital that it empties, in the distorted cell with that orbital filled, since r²SCAN would spread it out, and moves with the valence-band top from r²SCAN to HSE06. It isn't known whether the defect can turn positive, since no starting structure put a second hole into the first one's distortion.", "At a charge of −1, it has 3 Mg at 2.04 Å and 1 Cd at 2.22 Å, where Te had 3 Mg at 2.79 Å and 1 Cd at 2.83 Å, and 3 Mg atoms have moved 0.7 Å towards the defect's site. At a charge of 0 the defect has the localised hole. 50% of its orbital is on one Te, with 13% on another Te nearby. The first Te's 3 bonds to Mg, of 2.80 to 2.94 Å, lengthen by between 0.05 and 0.08 Å, and its bond to Cd, of 2.84 Å, lengthens by 0.40 Å.", "At a charge of +1 it or the atoms near it can rearrange, but the best such structure that was found misses being stable by 0.02 eV where it comes nearest: it has 3 Mg at 2.09 Å and 1 Te at 2.18 Å, where Te had 3 Mg at 2.79 Å and 1 Cd at 2.83 Å (of which 1 Cd is now 4.84 Å away), and lies 1.3 Å off the site, and one Te atom has moved 1.2 Å towards the defect's site.", "These energies put the crystal 1 meV per atom above its competing phases of other formulas, which is within the functional's error, so it is taken as level with them, which narrows the chemical potentials' range or fixes them.", "At a charge of 0 the defect can capture an electron from the conduction-band bottom, which frees 2.37 eV. The atoms then move, by 4.4 amu^½ Å in mass-weighted distance, and give 0.44 eV to phonons, so the emission peaks at 1.93 eV. Of that relaxation, 0.10 eV is the correction for the cell's size, mostly for the ions' polarisation beyond it. The motion and its forces are only those within the cell. By the forces that set off that motion, the phonons' mean energy is 20 meV, and so the Huang–Rhys factor is 22. That makes the band 0.22 eV wide at half its height in the cold, and 0.36 eV at 300 K. The two states' parabolas cross 2.1 eV up, which is the classical barrier to capture without light. Any error in HSE06's gap passes into these energies. Stiff modes rule the phonons' mean energy, so the Huang–Rhys factor is a lower bound. In our tests of an earlier version of this method in GaN, emission peaks were 0.15 to 0.9 eV too low, or 4 to 26% of its gap.", "At a charge of +3 at least one starting structure didn't settle, or moved atoms too far out for this cell, and is left out.", "N₂ is taken as no richer than at 1000 K and 1 bar, and all else is at 0 K.", "At a charge of −2, where it isn't stable, the last carriers may be the band's own, which only so small a cell holds near the defect. HSE06 often makes so wide a gap too narrow, by a few tenths of an eV or, in the widest, by over 2 eV, so levels may lie further from one edge or both than is given, and one just inside the true gap may be missed. The edges' error also passes into the formation energies of charged states, and of those with a shallow or localised carrier.", "The search was cut short on the side of more positive charges, so one that isn't counted may be stable near the valence band.", "The chemical potentials rest on energies at 0 K in r²SCAN+rVV10, by our DFT code, of the elements, the host and any competing phases, each relaxed within its symmetry and searched for lower magnetic states in small cells. Those phases were picked from lists of known and predicted crystals by earlier calculations and learned potentials' estimates, so one may have been missed. Unmeasured cells that seem to be only the host with a little of the guest weren't counted."], "on HSE06": ["Our DFT code then relaxed the perfect cell and seven of the defect's structures in HSE06, on the same lattice but without dispersion forces. The perfect cell's atoms hardly moved. The valence-band top and the gap of 2.75 eV are HSE06's by our DFT code for the crystal's own cell, whose atoms were relaxed likewise, but on a k-mesh and with its symmetry kept. That hardly changed the gap.", "At each structure's end our DFT code searched for a lower electronic state, with the net spin free. The atoms were held in that search, so it can miss a state that is lower only once they have moved. For the states that count it found none more than 0.03 eV lower.", "With r²SCAN+rVV10, VASP also relaxed the states that are stable or nearly so in a larger supercell, of 96 atoms whose images lie 15.8 Å apart, and corrected them likewise. That changed their energies by +0.33 eV at +3, +0.02 eV at +1, −0.06 eV at 0 and −0.06 eV at −1. One more state was run in that cell, but at a charge of +2, a carrier that was held in the first cell didn't stay localised there by our test, which can be too strict, so its energy is less sure. HSE06 wasn't run in that cell, and its energies at those charges are given the same changes. Any other charge takes the change of the nearest one that was repeated without a trapped carrier. Where its own hole is spread and not trapped, that state takes the change of the one without it.", "As the Fermi level rises through the gap, the defect's charge goes from +1 to 0, then −1. (+1/0) lies 0.24 eV above the valence-band top and 2.52 eV below the conduction-band bottom. (0/−1) lies 0.36 eV above the valence-band top and 2.39 eV below the conduction-band bottom.", "Counting from the valence-band top, the study from r²SCAN+rVV10's energies, in the same gap, has (0/−1) at 0.38 eV. That study's energy at a charge of 0 isn't plain r²SCAN's, whose self-interaction tends to spread a carrier. The trapped hole's energy is taken from its orbital, as calculated in the same structure without that carrier.", "At a charge of −1, it has 3 Mg at 2.04 Å and 1 Cd at 2.22 Å, where Te had 3 Mg at 2.79 Å and 1 Cd at 2.83 Å, and 3 Mg atoms have moved 0.7 Å towards the defect's site. At a charge of 0, with one unpaired electron and 84% of the atoms' spin on one N, it has 3 Mg at 2.05 Å, where Te had 3 Mg at 2.79 Å and 1 Cd at 2.83 Å (of which 1 Cd is now 4.18 Å away), and lies 0.7 Å off the site. At a charge of +1, it has 3 Mg at 2.09 Å and 1 Te at 2.18 Å, where Te had 3 Mg at 2.79 Å and 1 Cd at 2.83 Å (of which 1 Cd is now 4.84 Å away), and lies 1.3 Å off the site, and one Te atom has moved 1.2 Å towards the defect's site.", "At a charge of +3 it can rearrange, but the best such structure that was found misses being stable by 0.12 eV where it comes nearest: it has 1 Te at 2.08 Å and 3 Mg at 2.09 to 2.13 Å, where Te had 3 Mg at 2.79 Å and 1 Cd at 2.83 Å (of which 1 Cd is now 4.57 Å away), and lies 1.0 Å off the site, and one Te atom has moved 1.9 Å towards the defect's site, and two Te have formed a bond of 2.76 Å.", "The defect's own relaxation in HSE06 gained 0.03 eV at +3, 0.01 eV at +2, 0.00 eV at +1, 0.01 eV at 0, 0.00 eV at −1 and 0.01 eV at −2. With self-interaction taken out, the study in r²SCAN traps a hole 0.38 eV from the valence-band top, at a charge of 0. Methods can differ by half an eV or more on such a carrier, even on one structure.", "At a charge of 0 the defect can capture an electron from the conduction-band bottom, which frees 2.39 eV. The atoms then move, by 16.1 amu^½ Å in mass-weighted distance, and give 1.71 eV to phonons, so the emission peaks at 0.68 eV. Of that relaxation, 0.14 eV is the correction for the cell's size, mostly for the ions' polarisation beyond it. The motion and its forces are only those within the cell. By the forces that set off that motion, the phonons' mean energy is 19 meV, and so the Huang–Rhys factor is 89. That makes the band 0.43 eV wide at half its height in the cold, and 0.72 eV at 300 K. The two states' parabolas cross 0.07 eV up, which is the classical barrier to capture without light. Any error in HSE06's gap passes into these energies. Stiff modes rule the phonons' mean energy, so the Huang–Rhys factor is a lower bound. By these energies so much of what the capture frees goes to phonons that it would hardly give light, so its peak and width are only for information. This hybrid's light, as it's calculated here, wasn't checked against measurement.", "At a charge of +3 at least one starting structure didn't settle, or moved atoms too far out for this cell, and is left out.", "No starting structure put a second hole into the first one's distortion, so a state with two may lie lower than any here, which would deepen its level or add one.", "The charge 0 is stable by only 0.06 eV, which is within this method's error, so it may not be stable at all. HSE06 often makes so wide a gap too narrow, by a few tenths of an eV or, in the widest, by over 2 eV, so levels may lie further from one edge or both than is given, and one just inside the true gap may be missed.", "The search was cut short on the side of more positive charges, so one that isn't counted may be stable near the valence band."], "on DD-RSH-CAM": ["Our DFT code then relaxed the perfect cell and seven of the defect's structures in DD-RSH-CAM, on the same lattice but without dispersion forces. The perfect cell's atoms moved by up to 0.01 Å, which gained 0.00 eV, and the defect's structures were given the same moves beforehand. The valence-band top and the gap of 3.36 eV are DD-RSH-CAM's by our DFT code for the crystal's own cell, whose atoms were relaxed likewise, but on a k-mesh and with its symmetry kept. That narrowed the gap by 0.01 eV. DD-RSH-CAM's share of exact exchange falls from 100% at short range to 18% at long range, which is the inverse of the crystal's electronic permittivity, and is half way between at 0.4 Å.", "At each structure's end our DFT code searched for a lower electronic state, with the net spin free. The atoms were held in that search, so it can miss a state that is lower only once they have moved. For the states that count it found none more than 0.03 eV lower.", "With r²SCAN+rVV10, VASP also relaxed the states that are stable or nearly so in a larger supercell, of 96 atoms whose images lie 15.8 Å apart, and corrected them likewise. That changed their energies by +0.33 eV at +3, +0.02 eV at +1, −0.06 eV at 0 and −0.06 eV at −1. One more state was run in that cell, but at a charge of +2, a carrier that was held in the first cell didn't stay localised there by our test, which can be too strict, so its energy is less sure. DD-RSH-CAM wasn't run in that cell, and its energies at those charges are given the same changes. Any other charge takes the change of the nearest one that was repeated without a trapped carrier. Where its own hole is spread and not trapped, that state takes the change of the one without it.", "As the Fermi level rises through the gap, the defect's charge goes from +3 to +1, then 0, then −1. (+3/+1) lies 0.23 eV above the valence-band top and 3.13 eV below the conduction-band bottom. It takes more than one electron at once (negative U), and there the charge +2 lies 0.24 eV higher. (+1/0) lies 0.31 eV above the valence-band top and 3.05 eV below the conduction-band bottom. (0/−1) lies 0.90 eV above the valence-band top and 2.46 eV below the conduction-band bottom.", "Counting from the valence-band top, the study from r²SCAN+rVV10's energies, in HSE06's gap of 2.8 eV, has (0/−1) at 0.38 eV. That puts (0/−1) 2.37 eV below HSE06's conduction-band bottom. That study's energy at a charge of 0 isn't plain r²SCAN's, whose self-interaction tends to spread a carrier. The trapped hole's energy is taken from its orbital, as calculated in the same structure without that carrier.", "At a charge of −1, it has 3 Mg at 2.03 Å and 1 Cd at 2.22 Å, where Te had 3 Mg at 2.78 Å and 1 Cd at 2.83 Å, and 3 Mg atoms have moved 0.7 Å towards the defect's site. At a charge of 0, with one unpaired electron and 86% of the atoms' spin on one N, it has 3 Mg at 2.05 Å, where Te had 3 Mg at 2.78 Å and 1 Cd at 2.83 Å (of which 1 Cd is now 4.18 Å away), and lies 0.7 Å off the site. At a charge of +1, it has 3 Mg at 2.08 Å and 1 Te at 2.16 Å, where Te had 3 Mg at 2.78 Å and 1 Cd at 2.83 Å (of which 1 Cd is now 4.83 Å away), and lies 1.3 Å off the site, and one Te atom has moved 1.2 Å towards the defect's site. At a charge of +3, it has 1 Te at 2.06 Å and 3 Mg at 2.08 to 2.13 Å, where Te had 3 Mg at 2.78 Å and 1 Cd at 2.83 Å (of which 1 Cd is now 4.58 Å away), and lies 1.0 Å off the site, and one Te atom has moved 1.9 Å towards the defect's site, and two Te have formed a bond of 2.75 Å.", "The defect's own relaxation in DD-RSH-CAM gained 0.04 eV at +3, 0.02 eV at +2, 0.01 eV at +1, 0.01 eV at 0, 0.01 eV at −1 and 0.02 eV at −2. With self-interaction taken out, the study in r²SCAN traps a hole 0.38 eV from the valence-band top, at a charge of 0. Methods can differ by half an eV or more on such a carrier, even on one structure.", "At a charge of 0 the defect can capture an electron from the conduction-band bottom, which frees 2.46 eV. The atoms then move, by 16.1 amu^½ Å in mass-weighted distance, and give 1.82 eV to phonons, so the emission peaks at 0.64 eV. Of that relaxation, 0.14 eV is the correction for the cell's size, mostly for the ions' polarisation beyond it. The motion and its forces are only those within the cell. By the forces that set off that motion, the phonons' mean energy is 20 meV, and so the Huang–Rhys factor is 89. That makes the band 0.45 eV wide at half its height in the cold, and 0.74 eV at 300 K. The two states' parabolas cross 0.06 eV up, which is the classical barrier to capture without light. Any error in DD-RSH-CAM's gap passes into these energies. Stiff modes rule the phonons' mean energy, so the Huang–Rhys factor is a lower bound. By these energies so much of what the capture frees goes to phonons that it would hardly give light, so its peak and width are only for information. This hybrid's light, as it's calculated here, wasn't checked against measurement.", "At a charge of +3 at least one starting structure didn't settle, or moved atoms too far out for this cell, and is left out. That near the valence-band top, and at so high a charge, (+3/+1) may not lie in the gap at all, given the error of the correction for the cell's size. The search stops at a charge of +3, though the defect may have more electrons to lose. So a level may be missing where the Fermi level is low. Runs beyond it were made, but some didn't settle or moved atoms too far out for this cell.", "No starting structure put a second hole into the first one's distortion, so a state with two may lie lower than any here, which would deepen its level or add one."]}, "run_times": ["HSE06 single point, with a search for lower states, in our DFT code, 2 runs (48 atoms): 456 to 1,064 s each on 8 vCPUs (Intel Xeon).", "HSE06 relaxation, with a search for lower states, in our DFT code, 8 runs (48 atoms): 279 to 1,173 s each on 8 vCPUs (AMD EPYC, Intel Xeon).", "HSE06 band edges of the host in our DFT code, 2 runs (8 atoms): 14 to 18 s each on 16 vCPUs (AMD EPYC).", "HSE06 relaxation of the host's own cell in our DFT code (8 atoms): 12 s on 8 vCPUs (Intel Xeon).", "DD-RSH-CAM single point, with a search for lower states, in our DFT code, 2 runs (48 atoms): 253 to 563 s each on 8 vCPUs (AMD EPYC).", "DD-RSH-CAM relaxation, with a search for lower states, in our DFT code, 8 runs (48 atoms): 473 to 4,314 s each on 8 vCPUs (AMD EPYC, Intel Xeon).", "DD-RSH-CAM band edges of the host in our DFT code, 2 runs (8 atoms): 34 to 38 s each on 16 vCPUs (AMD EPYC, Intel Xeon).", "DD-RSH-CAM relaxation of the host's own cell in our DFT code (8 atoms): 51 s on 8 vCPUs (Intel Xeon).", "HSE06 single point of a reference in our DFT code, 2 runs (2 to 3 atoms): 8 to 46 s each on 8 vCPUs (AMD EPYC).", "r²SCAN+rVV10 single point, with a search for lower states, in our DFT code, 3 runs (48 atoms): 90 to 146 s each on 8 vCPUs (AMD EPYC, Intel Xeon).", "r²SCAN+rVV10 single point of a reference in our DFT code, 2 runs (2 to 3 atoms): 3 to 7 s each on 8 vCPUs (AMD EPYC)."]}